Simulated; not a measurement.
{"material": "amorphous SiO₂/largely crystalline HfO₂ with an oxide layer of 75% Y and 25% Ta", "family": "dipole layers between amorphous silica and largely crystalline hafnia", "design": {"dopant": "Y", "codopant": "Ta", "share": 25}, "added_cations_1e14_per_cm2": {"Ta": 1.81, "Y": 5.44}, "method": "Learned potentials made this structure. NEP89 quenched the two films, and PET-MAD relaxed them, and then, with every mass set to 25 u, melted the middle of the stack at 5000 K, held it at 3200 K for 4.5 ps, cooled it to 1400 K in 9 ps and then to 100 K, and relaxed it. r²SCAN at 500 eV (PAW, Γ point, dipole correction) then relaxed it for up to 12 steps, towards 0.12 eV/Å. Atoms tagged 0 stayed where the potentials put them, and those tagged 2 moved as one body. The undoped stacks' and crystalline oxides' values were calculated beforehand in the DFT code, with the same PAW files. A threshold shift is the vacuum step of a blank, which is the same stack with a layer of HfO₂, less this stack's.", "check_against_measurements": "This method missed its check: for six elements, differences between mean shifts were 0.32 V off, where 0.25 was allowed and predicting no change gives 0.44. That supports a large change's direction, and not its size. The other quantities are unchecked. Measured with Y alone, in other stacks: −0.14 V for 0.1 nm of its oxide, and −0.22 V for 0.7 nm (Zheng et al., IEEE Transactions on Electron Devices, 2022).", "limits": "There is no silicon channel, gate metal or fixed charge, and the layer was put at the interface by hand. The potentials have no explicit long-range electrostatics. PET-MAD's energies favour large dipoles more than r²SCAN's do, so it probably exaggerates differences between layers. The slab's free faces can set its gap. The melt's height is fixed by an assumed volume for each oxide, which the added thickness mostly repeats.", "note": "This is one small glass. Its step scatters from glass to glass by 0.6 to 1.2 V, depending on the layer, so only the mean of many is a prediction. A state's shares are as the DFT code divides it among the atoms, and another division would give other shares.", "zero_of_the_shifts": "The blank only adds HfO₂ to HfO₂, which should shift nothing, yet its vacuum step lies 0.26 ± 0.05 V from that of the stack with no layer, for an unknown cause. So the zero of these shifts is unsure by about that much, and those from the blank were mostly more negative than the measured ones. This layer's mean shift is negative from the blank and positive from the stack with no layer, so the calculation doesn't show which way it moves a threshold.", "threshold_shift_of_all_cells_V": {"mean": -0.205, "standard_error": 0.072, "cells": 128, "mean_from_the_stack_with_no_layer": 0.06}, "r2SCAN": {"vacuum_step_hafnia_less_silica_eV": -1.433, "slab_gap_eV": 3.905, "highest_filled_state_shares": {"Si": 0.03, "O": 0.93, "Hf": 0.01, "Y": 0.03, "Ta": 0.0}, "lowest_empty_state_shares": {"Si": 0.01, "O": 0.37, "Hf": 0.19, "Y": 0.02, "Ta": 0.41}, "threshold_shift_V": -0.969, "largest_force_left_eV_per_angstrom": 0.064, "dopants": {"Ta": {"effective_coordination_number": 5.54, "oxygen_bond_angstrom": 1.967, "share_of_its_oxygens_on_Si": 0.08, "share_of_its_oxygens_on_Hf": 0.92}, "Y": {"effective_coordination_number": 5.33, "oxygen_bond_angstrom": 2.269, "share_of_its_oxygens_on_Si": 0.52, "share_of_its_oxygens_on_Hf": 0.62}}, "Si_O_Si_bridges": 40, "oxygens_on_one_Si": 16, "O_O_bonds": 0}, "structure_from_the_learned_potentials": {"cell_angstrom": [10.5, 10.5, 29.0], "elements": "Si O O O O O Si Si Si O O Si O O O O Si O Si O O Si Si O O O Si O O Si O O Si Si O Si O Si O O Si Si Si O O O O O Si O O O O O O O O O Si O O O Si O Si O Si O O O Si O Hf Hf Hf O O O O O O O O O O O O Hf Hf Hf O O Hf Hf Hf O Hf Hf O Hf Hf O O O O O Hf O O O Hf Hf O Hf O O O Hf O Hf O O O O O O O O Hf O O O O O O Hf Hf Hf O Hf O O O O O O Y Y O O O Ta Y O O Y O O O Ta Y O Y O O O", "tags": "1110001011101001010110000001010001111000110010010101001010110110100101012222112221122111111211222121212111221111211122122111122222122121222111221111111111111111111111", "positions_angstrom": [[9.448, 4.795, 11.176], [8.875, 5.226, 9.75], [5.252, 9.162, 10.218], [1.648, 9.165, 5.496], [3.771, 7.743, 5.118], [7.476, 1.032, 5.759], [3.247, 1.262, 10.736], [8.667, 5.42, 8.172], [4.825, 2.552, 14.374], [3.733, 7.512, 12.377], [6.633, 3.464, 10.747], [5.131, 8.196, 5.905], [0.831, 8.565, 11.378], [7.151, 5.95, 8.052], [3.136, 3.356, 7.061], [5.829, 1.757, 15.417], [9.757, 3.975, 6.15], [8.285, 4.299, 12.31], [4.71, 3.02, 7.033], [3.818, 0.553, 9.35], [1.943, 4.304, 9.259], [0.182, 9.459, 6.112], [2.316, 7.725, 5.814], [6.136, 0.165, 7.781], [9.752, 8.157, 5.775], [8.655, 4.036, 7.338], [6.038, 0.501, 6.222], [6.491, 6.648, 13.861], [9.465, 2.635, 5.345], [1.668, 3.925, 10.847], [4.958, 1.707, 6.095], [1.26, 6.576, 5.395], [10.224, 6.617, 5.96], [4.599, 7.862, 11.021], [2.239, 7.58, 15.109], [5.677, 2.396, 10.041], [6.026, 7.174, 11.452], [5.891, 5.716, 7.063], [1.317, 1.88, 8.363], [0.708, 3.971, 6.867], [5.388, 10.438, 9.244], [7.132, 3.105, 12.263], [0.189, 0.71, 8.522], [9.818, 6.382, 7.531], [9.349, 9.157, 15.705], [0.458, 9.828, 7.688], [9.933, 0.17, 5.396], [6.398, 0.957, 10.024], [9.016, 1.282, 6.112], [3.804, 1.492, 13.728], [6.062, 6.858, 5.889], [0.159, 0.328, 10.097], [9.345, 1.273, 7.733], [4.539, 5.926, 7.955], [3.6, 7.367, 9.822], [2.402, 7.455, 7.425], [0.052, 3.658, 10.978], [9.585, 5.311, 5.222], [0.882, 10.134, 11.403], [4.509, 2.189, 11.162], [4.741, 8.423, 7.476], [6.229, 4.252, 16.354], [9.017, 0.058, 16.426], [5.104, 2.772, 8.578], [6.741, 7.907, 12.779], [5.697, 9.625, 5.399], [1.774, 3.389, 7.932], [2.294, 4.968, 11.901], [5.662, 4.224, 6.464], [10.062, 5.97, 12.033], [3.788, 7.325, 8.231], [8.355, 7.997, 12.745], [4.446, 4.668, 23.442], [7.946, 9.92, 23.46], [6.196, 2.004, 22.345], [7.946, 0.888, 22.068], [2.622, 7.832, 20.2], [0.542, 3.686, 18.316], [6.198, 8.626, 23.829], [4.447, 3.415, 21.857], [7.95, 8.67, 21.875], [4.512, 6.284, 15.839], [4.855, 1.825, 17.971], [6.194, 5.815, 23.875], [6.193, 0.569, 23.881], [10.323, 0.546, 17.25], [6.057, 4.451, 19.226], [1.884, 1.017, 13.989], [4.566, 8.417, 19.669], [7.797, 3.54, 19.749], [6.272, 7.435, 20.209], [4.446, 0.888, 22.06], [3.651, 8.087, 16.402], [0.925, 2.171, 19.508], [4.446, 9.922, 23.457], [0.946, 0.889, 22.061], [0.946, 4.669, 23.447], [8.177, 7.207, 19.13], [4.449, 8.668, 21.874], [4.539, 3.02, 19.445], [7.945, 4.668, 23.446], [0.85, 5.492, 16.442], [2.696, 0.572, 23.878], [9.059, 9.066, 19.07], [8.735, 5.195, 19.265], [6.369, 2.041, 20.214], [2.698, 7.258, 22.354], [9.693, 3.376, 23.821], [9.435, 1.986, 20.175], [1.324, 2.516, 14.94], [7.59, 2.796, 16.014], [0.759, 8.534, 19.732], [9.699, 8.628, 23.831], [9.655, 4.821, 17.385], [3.805, 4.37, 18.081], [2.763, 2.316, 20.253], [7.947, 6.143, 22.062], [9.696, 2.006, 22.349], [1.308, 8.513, 17.679], [9.698, 7.259, 22.355], [2.698, 5.817, 23.875], [9.433, 6.839, 17.426], [3.557, 9.758, 17.918], [9.932, 7.169, 20.304], [5.888, 9.847, 19.054], [2.698, 3.376, 23.813], [0.942, 3.416, 21.863], [9.697, 0.571, 23.882], [2.696, 2.005, 22.344], [7.946, 3.416, 21.86], [2.057, 10.301, 15.581], [9.696, 5.816, 23.875], [0.948, 6.141, 22.061], [1.123, 0.046, 19.418], [0.947, 8.667, 21.873], [0.358, 7.503, 16.072], [0.946, 9.923, 23.456], [6.197, 7.259, 22.354], [6.195, 3.374, 23.814], [5.518, 0.164, 17.188], [6.342, 9.409, 13.124], [2.145, 1.823, 17.752], [4.448, 6.141, 22.056], [2.696, 8.629, 23.827], [5.062, 9.282, 15.847], [0.271, 0.259, 12.81], [8.668, 6.005, 13.814], [4.583, 5.664, 13.708], [3.924, 3.808, 14.899], [5.899, 3.484, 13.364], [8.307, 3.024, 17.831], [5.393, 5.502, 17.448], [7.846, 0.126, 19.749], [2.516, 0.067, 11.603], [8.81, 4.326, 15.533], [2.238, 3.769, 16.5], [7.716, 1.696, 12.61], [4.279, 7.16, 18.151], [6.856, 6.628, 17.695], [1.733, 0.033, 17.449], [1.426, 7.002, 12.645], [8.661, 1.133, 15.222], [8.36, 10.269, 13.362], [2.096, 2.364, 10.964], [7.622, 0.319, 17.336], [10.395, 7.057, 14.27]]}, "structure_after_r2SCAN": {"cell_angstrom": [10.5, 10.5, 29.0], "elements": "Si O O O O O Si Si Si O O Si O O O O Si O Si O O Si Si O O O Si O O Si O O Si Si O Si O Si O O Si Si Si O O O O O Si O O O O O O O O O Si O O O Si O Si O Si O O O Si O Hf Hf Hf O O O O O O O O O O O O Hf Hf Hf O O Hf Hf Hf O Hf Hf O Hf Hf O O O O O Hf O O O Hf Hf O Hf O O O Hf O Hf O O O O O O O O Hf O O O O O O Hf Hf Hf O Hf O O O O O O Y Y O O O Ta Y O O Y O O O Ta Y O Y O O O", "tags": "1110001011101001010110000001010001111000110010010101001010110110100101012222112221122111111211222121212111221111211122122111122222122121222111221111111111111111111111", "positions_angstrom": [[9.598, 4.979, 11.15], [8.966, 5.28, 9.727], [5.363, 9.246, 10.162], [1.648, 9.165, 5.496], [3.771, 7.743, 5.118], [7.476, 1.032, 5.759], [3.376, 1.426, 10.779], [8.667, 5.42, 8.172], [4.961, 2.991, 14.216], [3.857, 7.762, 12.354], [6.752, 3.661, 10.584], [5.131, 8.196, 5.905], [1.042, 8.747, 11.304], [7.151, 5.95, 8.052], [3.136, 3.356, 7.061], [5.999, 2.271, 15.271], [9.757, 3.975, 6.15], [8.382, 4.598, 12.241], [4.71, 3.02, 7.033], [3.881, 0.645, 9.417], [1.975, 4.336, 9.227], [0.182, 9.459, 6.112], [2.316, 7.725, 5.814], [6.136, 0.165, 7.781], [9.752, 8.157, 5.775], [8.655, 4.036, 7.338], [6.038, 0.501, 6.222], [6.772, 7.122, 13.838], [9.465, 2.635, 5.345], [1.772, 4.086, 10.841], [4.958, 1.707, 6.095], [1.26, 6.576, 5.395], [10.224, 6.617, 5.96], [4.691, 7.998, 10.973], [2.371, 8.158, 14.894], [5.802, 2.515, 10.004], [6.104, 7.31, 11.472], [5.891, 5.716, 7.063], [1.317, 1.88, 8.363], [0.708, 3.971, 6.867], [5.45, 10.556, 9.253], [7.251, 3.41, 12.122], [0.189, 0.71, 8.522], [9.818, 6.382, 7.531], [9.458, 9.793, 15.453], [0.458, 9.828, 7.688], [9.933, 0.17, 5.396], [6.5, 1.067, 9.986], [9.016, 1.282, 6.112], [3.944, 1.9, 13.632], [6.062, 6.858, 5.889], [0.187, 0.42, 10.108], [9.345, 1.273, 7.733], [4.539, 5.926, 7.955], [3.677, 7.433, 9.826], [2.402, 7.455, 7.425], [0.166, 3.8, 11.042], [9.585, 5.311, 5.222], [0.988, 10.304, 11.403], [4.66, 2.337, 11.148], [4.741, 8.423, 7.476], [6.402, 4.886, 16.038], [9.194, 0.704, 16.203], [5.104, 2.772, 8.578], [6.915, 8.268, 12.627], [5.697, 9.625, 5.399], [1.774, 3.389, 7.932], [2.418, 5.185, 11.797], [5.662, 4.224, 6.464], [10.241, 6.203, 11.91], [3.788, 7.325, 8.231], [8.508, 8.382, 12.444], [4.658, 5.401, 23.189], [8.158, 10.653, 23.207], [6.408, 2.736, 22.092], [8.158, 1.621, 21.814], [2.834, 8.495, 19.958], [0.738, 4.297, 18.046], [6.409, 9.359, 23.576], [4.659, 4.148, 21.604], [8.162, 9.403, 21.621], [4.625, 6.867, 15.622], [5.045, 2.438, 17.758], [6.406, 6.548, 23.621], [6.404, 1.302, 23.628], [10.526, 1.145, 17.002], [6.252, 5.1, 18.939], [1.991, 1.516, 13.757], [4.776, 9.065, 19.411], [8.002, 4.199, 19.504], [6.49, 8.11, 19.955], [4.658, 1.62, 21.807], [3.807, 8.69, 16.164], [1.129, 2.799, 19.258], [4.657, 10.655, 23.204], [1.157, 1.622, 21.807], [1.158, 5.402, 23.194], [8.384, 7.856, 18.858], [4.66, 9.4, 21.62], [4.732, 3.675, 19.186], [8.156, 5.401, 23.192], [1.019, 6.106, 16.174], [2.908, 1.305, 23.625], [9.234, 9.722, 18.807], [8.937, 5.852, 19.032], [6.569, 2.727, 19.976], [2.909, 7.991, 22.101], [9.904, 4.109, 23.567], [9.642, 2.678, 19.931], [1.476, 3.047, 14.683], [7.761, 3.389, 15.814], [0.979, 9.185, 19.483], [9.911, 9.361, 23.577], [9.852, 5.444, 17.151], [3.986, 4.99, 17.819], [2.959, 2.998, 20.001], [8.158, 6.876, 21.809], [9.907, 2.739, 22.096], [1.508, 9.124, 17.447], [9.909, 7.992, 22.102], [2.91, 6.55, 23.622], [9.62, 7.465, 17.176], [3.752, 10.375, 17.701], [10.137, 7.847, 20.051], [6.091, 10.507, 18.84], [2.909, 4.109, 23.559], [1.153, 4.149, 21.61], [9.909, 1.304, 23.628], [2.908, 2.738, 22.09], [8.157, 4.149, 21.607], [2.234, 10.829, 15.363], [9.908, 6.549, 23.622], [1.159, 6.874, 21.808], [1.318, 0.691, 19.179], [1.158, 9.4, 21.62], [0.522, 8.139, 15.818], [1.158, 10.656, 23.203], [6.408, 7.992, 22.1], [6.407, 4.107, 23.561], [5.706, 0.777, 16.954], [6.467, 9.755, 12.934], [2.342, 2.441, 17.5], [4.659, 6.874, 21.803], [2.908, 9.362, 23.574], [5.251, 9.86, 15.649], [0.354, 0.494, 12.754], [8.862, 6.43, 13.641], [4.916, 6.076, 13.596], [4.092, 4.273, 14.712], [6.032, 3.857, 13.182], [8.486, 3.658, 17.609], [5.584, 6.116, 17.205], [8.03, 0.766, 19.546], [2.616, 0.272, 11.666], [9.025, 4.875, 15.334], [2.392, 4.361, 16.244], [7.806, 1.991, 12.445], [4.495, 7.784, 17.913], [7.049, 7.241, 17.438], [1.938, 0.651, 17.208], [1.62, 7.22, 12.581], [8.84, 1.768, 15.0], [8.504, 10.625, 13.253], [2.233, 2.538, 11.078], [7.814, 0.974, 17.124], [10.5, 7.618, 14.056]]}, "run_times": ["melt and quench of 2 cells with the learned potential PET-MAD, 64 runs (166 atoms): 3,038 to 5,411 s each on 4 vCPUs (AMD EPYC).", "r²SCAN relaxation, 128 runs (166 atoms): 117 to 782 s each on 16 vCPUs (AMD EPYC, Intel Xeon).", "HSE06 single point, 4 runs (166 atoms): 373 to 841 s each on 16 vCPUs (AMD EPYC, Intel Xeon)."]}